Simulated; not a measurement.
{"conductor": "W (bcc)", "boundary": "Σ13 (510)[001] symmetric tilt boundary", "disorientation_deg": 22.6, "guest": "C", "series": ["The resistance that guests add to the Σ13 (510)[001] symmetric tilt boundary of W (bcc)", "The resistance that C adds to conductors' grain boundaries"], "method": "Landauer transmission at zero bias between two semi-infinite perfect crystals, from plane-wave PAW DFT in our DFT code, in r²SCAN, PBEsol, LAK (the meta-GGA of Lebeda, Aschebrock and Kümmel) and PBEsol+SOC (with spin–orbit coupling), all on one structure. The junction's potential comes from a slab of 81 atoms, with about 15 Å or more of each crystal, k-points that span 38 Å or more, a Gaussian smearing of 0.1 eV and no search for lower electronic states. Each crystal's potential comes from a bulk run of its own. The plane waves fade out smoothly around 390 eV in r²SCAN, 390 eV in PBEsol, 570 eV in LAK and 390 eV in PBEsol+SOC. The conductance per area, G, is averaged over the electrons' energies at 300 K, with the atoms at rest, and is summed over 1,686 inequivalent k-points in r²SCAN, which the program refined. With G₁ and G₂ the perfect crystals' ballistic conductances, the specific resistance is 1/G − (1/G₁ + 1/G₂)/2, a formula that takes the arriving electrons' directions to be randomised. 1 fΩ m² is 10⁻¹⁵ Ω m². Those sizes and methods are of the cell with 3.91 guests per nm². The clean boundary has the same cutoffs, in its own repeat.", "structure_found_by": "The clean boundary is flat, ordered and at 0 K. 2,259 trials on interatomic potentials, ranked by the learned potential PET-MAD, proposed its forms. r²SCAN relaxed the best in a periodic bicrystal, whose boundaries are about 13 Å apart, and this is the lowest that ended soundly, or the simplest that ties with it. It was then set between two perfect crystals at r²SCAN's lattice, which were held at the offset of that bicrystal's grains, and r²SCAN relaxed the 20 Å between them again, in a slab with about 7 Å or more of each. At 1.3 guests per nm², a learned potential proposed the guest's sites, r²SCAN relaxed 7 of them, and the lowest sound one was taken. Each denser cell starts from that site in a smaller repeat, with no new search, so it needn't be the lowest form at its coverage, and whether it would form wasn't calculated. Every cell was relaxed as a bicrystal with guests at one of its two boundaries, whose grains could part and slide, and then between perfect crystals as the clean one was. The guests are an ordered array, and not a random one. The dilute guest had no moment over 0.1 μB, so no cell has spin.", "tests": "On 15 ordered grain boundaries in 11 conductors, 25 Å of each crystal in the slab changed the resistance by at most 0.5%. Relaxing a region about 10 Å thicker around each of those boundaries changed its resistance by at most 2%. As a second code, SIESTA with TBtrans repeated 200 of our smaller ordered boundaries in PBEsol, on the same structures and by the same formula. Of those, 95 had a guest, and 183 were drawn at random. It gave no result on 2 more. Our DFT code's whole resistance differed from SIESTA's by a median 1.3%, and by at most 20%. In seven null tests, in which the guest was the host's own atom in a shaken supercell, the resistance came within 1.5% of the clean boundary's, and our margin for a real change is twice that. Without the refined run, what the guests add in the main method moved by a median 0.2% of the clean boundary's resistance, and by at most 3%, in 51 cells of 19 cases. A null test at copper's coherent twin was then 3.6% off, so without that run the margin is 7% at a boundary that reflects under a tenth.", "lab_check": "We found no usable measurement of what a known amount of an impurity adds to a boundary's resistance. On elemental metals' clean boundaries this method missed its lab check, as in earlier studies, since real polycrystals resisted up to several times as much.", "the_dilute_site": {"about": "In r²SCAN, PBEsol and RPBE, on r²SCAN's structures, scaled to each method's lattice, at a fixed length and at 0 K. A negative energy favours the boundary over the guest's lowest site in the bulk. In 20 tests, twice the area moved such an energy by about 0.04 eV on average (3 to 6% of the mean size), and by 0.2 eV at most. The lab check above isn't of these energies.", "sort": "an added atom", "distance_from_the_boundary's_plane_A": 0.0, "segregation_energy_eV": {"r²SCAN": -3.12, "PBEsol": -3.06, "RPBE": -2.76}}, "by_coverage": [{"guests_per_nm2": 1.3, "guests'_spacing_along_their_rows_and_between_those_A": [9.4, 8.2], "doubts": ["Some of these results are doubtful; see the notes after them."], "results": {"r²SCAN": {"specific_resistance_fOhm_m2": 0.816, "conductance_per_fOhm_m2": 0.512, "perfect_crystal's_ballistic_conductance_per_fOhm_m2": 0.879, "percent_of_channels_reflected": 41.8, "program's_estimate_of_the_k_sum's_error_in_the_conductance_percent": 0.8}, "PBEsol": {"specific_resistance_fOhm_m2": 0.774, "conductance_per_fOhm_m2": 0.5511, "perfect_crystal's_ballistic_conductance_per_fOhm_m2": 0.961, "percent_of_channels_reflected": 42.7, "program's_estimate_of_the_k_sum's_error_in_the_conductance_percent": 0.9}, "LAK": {"specific_resistance_fOhm_m2": 0.869, "conductance_per_fOhm_m2": 0.464, "perfect_crystal's_ballistic_conductance_per_fOhm_m2": 0.777, "percent_of_channels_reflected": 40.3, "program's_estimate_of_the_k_sum's_error_in_the_conductance_percent": 0.7}, "PBEsol+SOC": {"specific_resistance_fOhm_m2": 0.975, "conductance_per_fOhm_m2": 0.4534, "perfect_crystal's_ballistic_conductance_per_fOhm_m2": 0.813, "percent_of_channels_reflected": 44.2, "program's_estimate_of_the_k_sum's_error_in_the_conductance_percent": 0.7}}, "clean_boundary's_specific_resistance_fOhm_m2": {"r²SCAN": 0.788, "PBEsol": 0.755, "LAK": 0.857, "PBEsol+SOC": 0.942}, "added_resistance_fOhm_m2": {"r²SCAN": 0.027, "PBEsol": 0.02, "LAK": 0.012, "PBEsol+SOC": 0.033}, "added_as_percent_of_the_clean": {"r²SCAN": 3, "PBEsol": 3, "LAK": 1, "PBEsol+SOC": 4}, "agreement": "The change is within our margin of 3% in some of the methods.", "in_r²SCAN": {"guest's_neighbours_within_1.25_times_its_shortest_bonds_A": {"W": [2.27, 2.27, 2.36, 2.36, 2.41, 2.41, 2.41, 2.41]}, "widening_over_the_clean_boundary_A": 0.02, "grains'_slide_from_the_start_A": 0.0, "largest_change_in_a_distance_under_3.5_A_from_the_start_A": 0.01, "guest's_Bader_charge_e": -1.59}, "notes_on_the_results": {"doubts": ["In r²SCAN and PBEsol and LAK and PBEsol+SOC this cell or the clean one lacks the second, refined self-consistent run, so their difference is less sure."]}}, {"guests_per_nm2": 3.91, "guests'_spacing_along_their_rows_and_between_those_A": [3.2, 8.1], "doubts": ["Some of these results are doubtful; see the notes after them."], "results": {"r²SCAN": {"specific_resistance_fOhm_m2": 1.48, "conductance_per_fOhm_m2": 0.3818, "perfect_crystal's_ballistic_conductance_per_fOhm_m2": 0.879, "percent_of_channels_reflected": 56.5, "program's_estimate_of_the_k_sum's_error_in_the_conductance_percent": 0.9}, "PBEsol": {"specific_resistance_fOhm_m2": 1.32, "conductance_per_fOhm_m2": 0.4231, "perfect_crystal's_ballistic_conductance_per_fOhm_m2": 0.959, "percent_of_channels_reflected": 55.9, "program's_estimate_of_the_k_sum's_error_in_the_conductance_percent": 0.8}, "LAK": {"specific_resistance_fOhm_m2": 1.64, "conductance_per_fOhm_m2": 0.3416, "perfect_crystal's_ballistic_conductance_per_fOhm_m2": 0.775, "percent_of_channels_reflected": 55.9, "program's_estimate_of_the_k_sum's_error_in_the_conductance_percent": 0.9}, "PBEsol+SOC": {"specific_resistance_fOhm_m2": 1.57, "conductance_per_fOhm_m2": 0.3578, "perfect_crystal's_ballistic_conductance_per_fOhm_m2": 0.813, "percent_of_channels_reflected": 56.0, "program's_estimate_of_the_k_sum's_error_in_the_conductance_percent": 0.9}}, "clean_boundary's_specific_resistance_fOhm_m2": {"r²SCAN": 0.788, "PBEsol": 0.755, "LAK": 0.857, "PBEsol+SOC": 0.942}, "added_resistance_fOhm_m2": {"r²SCAN": 0.693, "PBEsol": 0.566, "LAK": 0.781, "PBEsol+SOC": 0.623}, "added_as_percent_of_the_clean": {"r²SCAN": 88, "PBEsol": 75, "LAK": 91, "PBEsol+SOC": 66}, "agreement": "All 4 methods with a value have it raise the resistance, by 66% to 91%.", "in_r²SCAN": {"guest's_neighbours_within_1.25_times_its_shortest_bonds_A": {"W": [2.24, 2.24, 2.38, 2.38, 2.41, 2.41, 2.41, 2.41]}, "widening_over_the_clean_boundary_A": 0.06, "grains'_slide_from_the_start_A": 0.01, "largest_change_in_a_distance_under_3.5_A_from_the_start_A": 0.1, "guest's_Bader_charge_e": -1.56}, "notes_on_the_results": {"doubts": ["In r²SCAN and PBEsol and LAK and PBEsol+SOC this cell or the clean one lacks the second, refined self-consistent run, so their difference is less sure."]}}], "the_boundary": {"about": "In r²SCAN, for the clean boundary in the periodic bicrystal. A bond joins atoms within 3.83 Å. An atom is disturbed if its neighbours lie, as a root mean square, over a tenth of the shortest bond from their places in either grain.", "lattice_constants_A": [3.169, 3.169, 3.169], "energy_J_m2": 2.472, "excess_volume_A3_per_A2": 0.27, "repeat's_area_A2": 25.6, "the_boundary's_plane_is": "a mirror", "disturbed_atoms_per_nm2": 23.4, "net_bonds_missing_per_nm2": 11.7, "shortest_distances_A": {"bicrystal": {"W–W": 2.57}, "bulk": {"W–W": 2.74}}}, "structure_at_3.91_guests_per_nm2": {"guest's_place_among_the_atoms_between_counted_from_0": 16, "repeat_in_the_plane_A": [[3.169, 0.0, 0.0], [-1.5845, 8.0794, 0.0]], "lower_crystal": {"fills_the_heights_below_A": 3.239, "vectors_A": [[3.169, 0.0, 0.0], [1.5845, 8.0794, 0.0], [0.0, -3.1074, 0.6215]], "atoms_A": [["W", -0.793, 4.036, 6.657]]}, "atoms_between_A": [["W", 2.376, 3.411, 3.549], ["W", 2.376, 0.304, 4.168], ["W", 0.792, 5.275, 4.791], ["W", 0.792, 2.167, 5.416], ["W", -0.793, 7.138, 6.037], ["W", -0.793, 4.031, 6.658], ["W", 2.376, 0.917, 7.268], ["W", 0.792, 5.889, 7.913], ["W", 0.792, 2.796, 8.518], ["W", -0.793, 7.74, 9.129], ["W", -0.793, 4.641, 9.791], ["W", 2.376, 1.566, 10.323], ["W", 0.792, 6.433, 11.045], ["W", 0.792, 3.469, 11.678], ["W", 0.792, 0.238, 12.081], ["W", -0.792, 5.435, 13.352], ["C", 0.792, 7.012, 13.352], ["W", 2.377, 2.163, 13.353], ["W", 0.793, 0.238, 14.624], ["W", 0.792, 3.469, 15.027], ["W", 0.793, 6.433, 15.66], ["W", 2.377, 1.566, 16.382], ["W", -0.792, 4.641, 16.914], ["W", -0.792, 7.74, 17.576], ["W", 0.792, 2.796, 18.187], ["W", 0.792, 5.889, 18.792], ["W", 2.377, 0.917, 19.437], ["W", -0.792, 4.031, 20.047], ["W", -0.792, 7.138, 20.668], ["W", 0.793, 2.167, 21.289], ["W", 0.793, 5.275, 21.914], ["W", 2.377, 0.304, 22.537], ["W", 2.377, 3.411, 23.156]], "upper_crystal": {"fills_the_heights_above_A": 23.466, "vectors_A": [[-3.169, 0.0, 0.0], [-1.5845, -8.0794, 0.0], [0.0, 3.1074, 0.6215]], "atoms_A": [["W", -0.792, 4.036, 20.048]]}}, "run_times": ["r²SCAN relaxation between two leads, in our DFT code (54 atoms): 9 s on one H200.", "r²SCAN relaxation of a bicrystal and its third vector, in our DFT code, 2 runs (126 to 127 atoms): 77 to 116 s each on 32 vCPUs (AMD EPYC, AMD EPYC 9755).", "r²SCAN relaxation between two leads, in our DFT code, 2 runs (55 to 163 atoms): 55 to 377 s each on 32 vCPUs (AMD EPYC).", "r²SCAN transmission in our DFT code, 3 runs (80 to 241 atoms): 589 to 4,815 s each on 32 vCPUs (AMD EPYC).", "PBEsol transmission in our DFT code, 3 runs (80 to 241 atoms): 528 to 4,201 s each on 32 vCPUs (AMD EPYC).", "LAK transmission in our DFT code, in which at least one calculation stopped for want of memory (241 atoms): 657 s on 32 vCPUs (AMD EPYC).", "LAK transmission in our DFT code, 2 runs (80 to 241 atoms): 126 to 727 s each on one H100.", "PBEsol+SOC transmission in our DFT code, 3 runs (80 to 241 atoms): 232 to 2,396 s each on one H100.", "r²SCAN relaxation of a bicrystal and its third vector, in our DFT code, 2 runs (42 to 43 atoms): 41 to 99 s each on 16 vCPUs (AMD EPYC, Intel Xeon).", "LAK transmission in our DFT code (81 atoms): 2,005 s on 32 vCPUs (AMD EPYC)."]}